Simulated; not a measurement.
{"formula": "C8H6Cl4CuN4", "space_group": "P2_1/c", "property": "band gap", "method": {"name": "HSE06, without phonons or spin–orbit coupling", "program": "dft", "known_error": "In our tests on 44 magnetic insulators of 3d metals, HSE06 missed the measured gap, mostly an edge of absorption, by 0.7 eV on average, and was usually too wide."}, "notes": ["Whether the gap is direct is judged in the zone of the magnetic cell, which is twice as large as the crystal's primitive cell and folds its bands.", "Excitations within a partly filled d shell can absorb light far below this gap.", "The remaining notes are on the crystal's structure and ground state.", "r²SCAN binds monovalent Cu in halides too weakly against divalent Cu and the metal, by 0.3 to 0.5 eV for each Cu atom in our tests against measurement. So it makes the real CuCl, CuBr and CuI unstable, and halides with less Cu too stable.", "r²SCAN+rVV10 can choose the wrong magnetic order, or give one to a crystal that really has none."], "structure": {"cell": {"a": 3.661, "b": 9.796, "c": 15.956, "beta": 99.34}, "sites": [["Cu", "2a", 0, 0, 0], ["C", "4e", 0.0115, 0.1248, 0.1688], ["C", "4e", 0.04, 0.231, 0.2272], ["C", "4e", 0.1586, 0.2258, 0.568], ["C", "4e", 0.1947, 0.1235, 0.6294], ["N", "4e", 0.0665, 0.1485, 0.0891], ["N", "4e", 0.1313, 0.1426, 0.7073], ["H", "4e", 0.0127, 0.7147, 0.2086], ["H", "4e", 0.0591, 0.522, 0.3148], ["H", "4e", 0.2034, 0.2085, 0.5036], ["Cl", "4e", 0.3259, 0.5386, 0.103], ["Cl", "4e", 0.4384, 0.6274, 0.5823]], "relaxed_in": "r²SCAN+rVV10", "starting_structure": "a measured one from the Crystallography Open Database"}, "values": {"band_gap_eV": 3.3, "gap_type": "indirect", "least_direct_gap_eV": 3.36, "sizes_of_the_largest_moments_within_atomic_spheres_μB": {"Cu": 0.69}}, "ground_state": {"method": "r²SCAN+rVV10", "program": "dft", "energy_above_hull_meV_per_atom": 276, "band_gap_eV": 1.43, "magnetic_order": "antiferromagnetic"}, "run_times": {"this_property": ["HSE06 single point with band energies (92 atoms, 4 k-points, bands at 6 k-points, spin-polarised): 2.5 min on 32 vCPUs (Intel Xeon)."]}}